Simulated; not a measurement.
{"formula": "ScNi2Si2", "space_group": "I4/mmm", "property": "electric field gradients and quadrupole couplings", "method": {"name": "r²SCAN", "program": "our DFT code", "known_error": "In our tests on 74 crystals, 83 quadrupole couplings of various elements lay typically 10% from the measured ones, and within 25% four times in five, though small ones can be far off."}, "notes": ["The gradients are for atoms at rest. Vzz is the tensor's principal value of largest size. A coupling is the size of eQVzz/h, for the isotope's tabulated quadrupole moment Q (Stone, IAEA, INDC(NDS)-0833, 2021).", "The gradient at Ni is less sure than the known error says. In our repeats of gradients over 0.3 × 10²¹ V/m² that passed our other checks, our DFT code's and VASP's sizes differed by over a quarter at 17 of 48 sites of Ni and 12 of 44 of Ir, against 4% of all others."], "caution": "Some of these results are doubtful; see the notes after them.", "values": {"sites": {"Sc": {"Vzz_1e21_V_per_m2": 0.31, "asymmetry": 0.0, "Vzz_axis": "along c", "isotope": "45Sc", "quadrupole_coupling_size_MHz": 1.65, "highest_NQR_line_MHz": 0.353}, "Ni": {"Vzz_1e21_V_per_m2": 0.4, "asymmetry": 0.0, "isotope": "61Ni", "quadrupole_coupling_size_MHz": 1.58, "highest_NQR_line_MHz": 0.791}, "Si": {"Vzz_1e21_V_per_m2": 0.98, "asymmetry": 0.0}}}, "structure": {"cell": {"a": 3.794, "c": 9.527}, "sites": [["Sc", "2a", 0, 0, 0], ["Ni", "4d", 0, 0.5, 0.25], ["Si", "4e", 0, 0, 0.3782]], "relaxed_in": "r²SCAN", "starting_structure": "a calculated one from the Materials Project"}, "ground_state": {"method": "r²SCAN", "program": "our DFT code", "energy_above_hull_meV_per_atom": 0, "magnetic_order": "none"}, "notes_on_the_results": {"notes": ["At Ni and Si, a coarser mesh of k-points may change the gradient by up to a quarter, or by 0.04 × 10²¹ V/m² where it is small."]}, "run_times": {"this_property": ["Our DFT code, r²SCAN single point with electric field gradients, 2 runs (5 atoms): 10 s (3,087 k-points) and 11 s (5,400 k-points) on 4 vCPUs (AMD EPYC)."]}}